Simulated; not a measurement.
{"material": "amorphous Sn₅₂Zn₂₈Ge₂₀ oxide", "nominal_atomic_percent": {"Ge": 7.35, "O": 63.24, "Sn": 19.12, "Zn": 10.29}, "how_its_cells_were_made": "The learned potential PET-MAD-S 1.6 cooled 6 melts of about 99 atoms (starting temperature 3300 to 3700 K) at 72 to 81 K/ps, with its pressure corrected to DFT's, to 45% of their starting temperature, and then to 300 K in a few ps. VASP, in r²SCAN+rVV10 without spin, then relaxed each glass's atoms and volume at 0 K. Springs kept the hot anions from pairing. So fast a quench leaves more disorder than a real glass has, and the composition may really crystallise or unmix.", "cell": "Number 6 of 6. One cell's values scatter about the glass's.", "atoms_in_the_cell": {"Ge": 8, "O": 64, "Sn": 19, "Zn": 10}, "structure": {"method": "A learned potential's quench, last relaxed in r²SCAN+rVV10 by our DFT code.", "cubic_cell_side_angstrom": 10.819, "positions_angstrom": {"Ge": [[2.81, 7.43, 10.7], [9.88, 0.63, 6.17], [1.2, 1.86, 10.07], [5.82, 7.29, 0.62], [0.21, 7.48, 9.45], [9.67, 5.13, 8.85], [0.61, 1.75, 2.28], [1.79, 9.72, 7.21]], "O": [[0.8, 2.85, 0.82], [3.16, 9.43, 8.23], [9.43, 6.96, 8.69], [1.89, 3.64, 5.84], [10.35, 2.34, 5.85], [9.02, 4.81, 7.12], [1.26, 0.22, 1.78], [9.7, 1.69, 2.53], [4.67, 0.0, 0.77], [10.36, 10.59, 4.65], [1.91, 7.12, 9.24], [1.52, 8.54, 5.91], [2.63, 4.55, 10.07], [1.96, 6.76, 1.21], [7.33, 0.88, 10.63], [8.5, 9.57, 9.74], [6.48, 4.19, 6.33], [8.44, 4.17, 9.6], [0.74, 6.0, 5.28], [3.26, 5.97, 4.05], [1.17, 2.71, 8.58], [5.41, 1.19, 5.42], [10.67, 5.73, 10.39], [1.52, 0.15, 9.61], [5.6, 4.23, 9.93], [7.27, 6.63, 10.51], [6.83, 0.66, 2.65], [4.39, 3.57, 3.97], [7.04, 2.11, 7.82], [10.73, 8.67, 10.73], [2.9, 9.22, 3.58], [6.88, 6.82, 7.42], [3.27, 5.82, 7.2], [8.76, 7.34, 5.02], [2.89, 9.16, 0.27], [9.21, 0.33, 7.84], [3.04, 1.77, 10.56], [9.28, 4.71, 4.57], [8.71, 6.77, 2.37], [3.04, 0.19, 6.04], [8.47, 3.69, 1.37], [8.23, 0.78, 5.42], [0.57, 4.87, 2.79], [8.31, 9.45, 2.24], [6.16, 8.86, 10.41], [6.87, 9.41, 7.7], [4.19, 8.3, 5.83], [4.42, 6.86, 10.47], [5.88, 8.38, 2.06], [0.2, 8.06, 3.03], [5.6, 2.94, 1.35], [2.95, 4.14, 1.77], [0.47, 5.05, 7.93], [7.1, 3.01, 3.98], [4.05, 0.67, 3.29], [5.9, 5.72, 1.61], [10.25, 1.26, 10.33], [6.41, 6.37, 4.43], [0.76, 0.34, 6.92], [0.32, 8.91, 8.19], [5.11, 0.53, 8.7], [4.03, 3.07, 7.9], [6.33, 9.28, 4.65], [1.56, 2.29, 3.65]], "Sn": [[4.08, 3.47, 0.2], [5.49, 2.09, 3.15], [7.14, 4.65, 0.34], [7.55, 7.97, 8.96], [10.71, 4.29, 6.09], [2.44, 4.15, 3.78], [7.2, 0.31, 8.67], [7.04, 2.3, 5.85], [2.7, 6.92, 5.72], [4.41, 10.08, 4.8], [7.38, 7.93, 3.49], [10.23, 6.41, 3.75], [6.65, 10.24, 1.09], [7.7, 5.74, 5.88], [1.27, 4.94, 0.85], [3.62, 10.64, 9.76], [10.34, 10.32, 9.39], [2.42, 4.24, 8.04], [3.1, 10.3, 1.96]], "Zn": [[4.29, 1.37, 7.09], [8.83, 3.4, 3.2], [5.85, 3.81, 8.1], [1.64, 1.64, 5.64], [8.78, 2.03, 0.49], [9.8, 8.32, 1.54], [0.92, 9.35, 4.19], [6.0, 8.25, 6.4], [5.13, 5.34, 3.45], [8.64, 0.18, 3.54]]}}, "density": {"method": "The volume that VASP's r²SCAN+rVV10 gave after the learned potential's quench.", "known_error": "It was 4% from the measured density (root mean square) in 45 oxide glasses and dense films.", "g_per_cm3": 5.92}, "thermal_conductivity": {"method": "Calculated by the harmonic theory of Allen and Feldman, in r²SCAN+rVV10 without spin, by our plane-wave PAW DFT code. That relaxed the cell's atoms again at its volume, to 0.003 eV/Å, and found its force constants by perturbation theory, at 500 eV and Γ. They were interpolated to 4×4×4 wavevectors, with the long-ranged forces of the Born charges. A mode's diffusivity sums its couplings to the others by the heat flux, and we gave that sum's delta function a Gaussian's standard deviation of 1.1 meV, which is four spacings of the lower half of the modes. The modes have Bose–Einstein statistics, and the structure is frozen at every temperature. Anharmonicity, the long free paths of sound waves, any electrons' heat and a film's interfaces are left out.", "known_error": "It usually reads low, and it failed its check on films. For about 55 bulk oxide glasses at room temperature, it gave a median 0.8 of the measured value, and 0.65 to 1.1 for eight in ten. About a quarter of those were measured as diffusivities, which we multiplied by our own heat capacities. For 19 oxide and nitride films the median was 0.8 too, but that range was 0.5 to 1.6, and it predicted the changes between one laboratory's films no better than assuming none. In–Zn and In–Ga–Zn oxides read 0.45 to 0.75, and no oxide of Hf or Zr could be checked. Other temperatures are nearly unchecked, and the cold values can be much lower still, as Si₃N₄'s was at 100 K.", "at_300_k_w_per_m_k": 0.747, "along_x_y_and_z_at_300_k_w_per_m_k": [0.73, 0.747, 0.765], "by_temperature_w_per_m_k": {"100 K": 0.413, "150 K": 0.547, "200 K": 0.638, "250 K": 0.702, "300 K": 0.747, "400 K": 0.803, "500 K": 0.834, "600 K": 0.852}}, "dielectric_response": {"method": "Perturbation theory in r²SCAN+rVV10 by our DFT code, on a shifted 2×2×2 mesh, with the ions' part from the harmonic modes at Γ. One soft mode can dominate that part in a cell.", "known_error": "These weren't themselves checked against measurements. In 356 oxide cells both constants were a median 2% above those of a method in VASP, whose static constant erred by about 25% against measured oxides. That one was 1.6 to 1.8 times too high for five of nine films with much La or Zr, and only 0.4 to 0.6 of the four highest measured constants, those of Nb₂O₅, SrTa₂O₆, LaLuO₃ and a bismuth borate.", "electronic_dielectric_constant": 3.99, "static_dielectric_constant": 12.8, "mean_born_charges_e": {"Ge": 3.63, "O": -1.99, "Sn": 4.03, "Zn": 2.2}}, "run_times": ["r²SCAN+rVV10 relaxation, perturbation theory with a field and Allen–Feldman sums in our DFT code (101 atoms): 612 s on 16 vCPUs (AMD EPYC)."]}